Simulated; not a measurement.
{"formula": "GaN", "space_group": "P6_3mc", "property": "point defect", "of": {"defect": "Hf on Ga's site"}, "method": {"name": "HSE06 supercell at one k-point, with the atoms relaxed from where r²SCAN left them after a search in PBEsol, and corrected for its size, with r²SCAN's changes of energy in a larger supercell of 140 atoms", "program": "VASP 6.6.1, with our DFT code for the band gap and the permittivities, and pydefect 0.10.1 for the correction", "known_error": "Twenty donors' levels were 0.13 eV from measured ones on average, but the eight deeper than 0.1 eV were 0.3 off and the worst 1.2; those tests had no larger supercell and no relaxation in the hybrid. This method failed a later check on impurities of many sorts, though it would have passed without the cases in Ge. It missed 11 of 52 measured levels, and we allowed at most a fifth. With each missed one put at a band edge, it was off by 17% of the gap on average, and a guess of mid-gap by 24%. That leaves out 54 more, which it hadn't settled or hadn't been run for. Of the 33 in hosts other than Ge it missed 2, and was off by 9%, against that guess's 24%."}, "notes": ["Charges from +1 to −1 were calculated, in a supercell of 72 atoms whose images lie 9.5 Å apart. There, at one mean-value k-point, away from Γ, VASP relaxed ten defect structures with PBEsol, and then, with r²SCAN, the best at each charge that the defect held. A relaxation stops, often at its first step in the second functional, once it is predicted to gain under 4 meV more in the first or 8 meV in the second, and that gain is counted. One that runs out of steps may have up to 50 meV left. The size correction (after Kumagai and Oba) uses a static permittivity of 9.6 to 10.6 by axis.", "Only the nearest neighbours are listed, so longer bonds may be left out.", "Spin–orbit coupling is left out, though it is strong in the 5d shell of Hf, so any level or spin that involves that shell is less sure.", "The remaining notes are on the crystal's structure and ground state.", "The gap in r²SCAN is typically 20 to 30% too narrow, by our tests."], "caution": "Some of these results are doubtful; see the notes after them.", "structure": {"cell": {"a": 3.183, "c": 5.183}, "sites": [["Ga", "2b", "1/3", "2/3", 0], ["N", "2b", "1/3", "2/3", 0.3768]], "relaxed_in": "r²SCAN", "starting_structure": "a calculated one from the Materials Project"}, "values": {"host_band_gap_eV": 3.2, "stable_charges": [1, 0], "further_charges_may_be_stable": true, "transition_levels": [{"charges": "+1/0", "above_valence_band_eV": 3.17, "below_conduction_band_eV": 0.03, "kind": "shallow donor"}]}, "ground_state": {"method": "r²SCAN", "program": "our DFT code", "energy_above_hull_meV_per_atom": 0, "magnetic_order": "none"}, "notes_on_the_results": {"notes": ["VASP then relaxed the perfect cell and two of the defect's structures in HSE06, on the same lattice. The perfect cell's atoms hardly moved. The valence-band top is the perfect cell's highest level, moved by r²SCAN's step from its k-point to the true top, and the gap of 3.2 eV is HSE06's by our DFT code.", "With r²SCAN, VASP also relaxed the states that are stable or nearly so in a larger supercell, of 140 atoms whose images lie 12.2 Å apart, and corrected them likewise. That changed their energies by +0.03 eV at +1. HSE06 wasn't run in that cell, and its energies at those charges are given the same changes.", "As the Fermi level rises through the gap, the defect's charge goes from +1 to 0. (+1/0) is shallow: no deeper state of its electron was found, and a hydrogen-like model with a calculated band mass of 0.19 free-electron masses binds it by roughly 0.027 eV. No negative state was found to be stable in the gap.", "Counting from the valence-band top, the study from r²SCAN's energies, in the same gap, has (+1/0) shallow, about 0.027 eV from the conduction-band bottom by a hydrogen-like model.", "At a charge of +1, it has 4 N at 2.02 Å, where Ga had 4 N at 1.95 Å.", "In HSE06 some of the charge is in a band at a charge of 0, so that state is left out.", "The defect's own relaxation in HSE06 gained 0.01 eV at +1.", "Where Hf has a partly filled d or f shell, its levels are less sure, since its starting structures and spins come from semilocal functionals, and a hybrid too can misplace such a shell. At a charge of −1 the extra electrons spread widely from each of the search's usual starting structures that settled in PBEsol, whose conduction band lies too low. So three distorted starting structures were relaxed again at a k-point where that band lies 1.28 eV higher. None gave a settled structure with those electrons localised in the gap. A DX centre isn't ruled out.", "These further numbers aren't settled. A state at a charge of 0 isn't counted, since some of the charge is in a band. If it is counted, then by HSE06's own states, at +1 and 0, (+1/0) lies 0.70 eV inside the conduction band. The energy of so spread an electron depends on the cell. At its one k-point, the perfect crystal's lowest empty level lies 1.11 eV above the conduction-band bottom, and the electron gains up to 0.16 eV by exchange with itself.", "A shallow level's depth isn't the hybrid's own, since the model takes its mass and permittivity from the study in r²SCAN. HSE06 often makes so wide a gap too narrow, by a few tenths of an eV or, in the widest, by over 2 eV, so levels may lie further from one edge or both than is given, and one just inside the true gap may be missed.", "The functionals r²SCAN, HSE06 and DD-RSH-CAM agree that this defect can turn positive (a donor level), and that it is stable at a charge of +1 and 0. A level counts here however deep it is, and needn't dope the crystal. Further charges may be stable in each. The one level that can be compared is (+1/0): r²SCAN, HSE06 and DD-RSH-CAM make it shallow by the same hydrogen-like model, and differ by under 1% of the gap. These results aren't independent: each hybrid starts from r²SCAN's structures and spins and tries no other charge, and r²SCAN takes HSE06's band edges.", "Across a series of dopants on Ga's site in this crystal, r²SCAN, HSE06 and DD-RSH-CAM mostly agree on the trend of the levels that all three give as values. Among 13 dopants, 24 pairs of those levels have the same charges and lie at least 5% of the gap apart in some functional, and all three put 23 of these pairs in the same order. That leaves out any level that one of them doesn't settle, on which they may agree less. On whether a dopant can turn positive, negative, both or neither anywhere in the gap, they agree for 11 of the 13 whose stable charges all three give."]}, "run_times": {"this_property": ["Our DFT code, r²SCAN single point (4 atoms, 245 k-points): 5 s on 4 vCPUs (AMD EPYC).", "Our DFT code, HSE06 single point (4 atoms, 245 k-points): 9 s on 16 vCPUs (AMD EPYC).", "Our DFT code, r²SCAN single point with band energies (4 atoms, 486 k-points, bands at 4 k-points): 3 s on 4 vCPUs (AMD EPYC).", "Our DFT code, r²SCAN DFPT Γ-point phonons, permittivity and Born charges with their ground state (4 atoms, 486 k-points, further k-points of its own for the field's response): 17 s on 4 vCPUs (AMD EPYC).", "pydefect, finite-size charge corrections, 11 runs: 2 to 3 s each on 4 vCPUs, summing to 23 s.", "Its runs, timed or not, include those on the perfect crystal, and the semilocal search for the defect's structures."]}}